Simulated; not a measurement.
{"formula": "CaAg4Sb2", "space_group": "R-3m", "property": "electric field gradients and quadrupole couplings", "method": {"name": "r²SCAN", "program": "dft", "known_error": "In our tests on 74 crystals, 83 quadrupole couplings of various elements lay typically 10% from the measured ones, and within 25% four times in five, though small ones can be far off."}, "notes": ["The gradients are for atoms at rest. Vzz is the tensor's principal value of largest size. A coupling is the size of eQVzz/h, for the isotope's tabulated quadrupole moment Q (Stone, IAEA, INDC(NDS)-0833, 2021). A site's number counts its element's sites in the structure's order.", "Spin–orbit coupling is left out, which can move the gradients at and beside Sb. In our tests it moved some heavy elements' by next to nothing, and Bi's in Bi₂Se₃ by over half."], "caution": "Some of these results are doubtful; see the notes after them.", "values": {"sites": {"Ca": {"Vzz_1e21_V_per_m2": -0.16, "asymmetry": 0.0, "isotope": "43Ca", "quadrupole_coupling_size_MHz": 0.161, "highest_NQR_line_MHz": 0.035}, "Ag1": {"Vzz_1e21_V_per_m2": -1.52, "asymmetry": 0.0}, "Ag2": {"Vzz_1e21_V_per_m2": 9.35, "asymmetry": 0.0}, "Sb": {"Vzz_1e21_V_per_m2": 3.55, "asymmetry": 0.0, "Vzz_axis": "along c (towards a neighbouring Ag)", "isotope": "121Sb", "quadrupole_coupling_size_MHz": 46.6, "highest_NQR_line_MHz": 14.0}}}, "structure": {"cell": {"a": 4.72, "c": 24.356}, "sites": [["Ca", "3a", 0, 0, 0], ["Ag", "6c", 0, 0, 0.1429], ["Ag", "6c", 0, 0, 0.4342], ["Sb", "6c", 0, 0, 0.2596]], "relaxed_in": "r²SCAN", "starting_structure": "a guess, made by putting other elements into another crystal's structure, and relaxing or resizing it with learned potentials"}, "ground_state": {"method": "r²SCAN", "program": "dft", "energy_above_hull_meV_per_atom": 22, "magnetic_order": "none"}, "notes_on_the_results": {"notes": ["By Löwdin's projections, Sb's p orbital along the axis of Vzz holds 1.37 electrons, and the two across it 1.40 each on average. These counts move charge from anions to cations, so they compare only between sites with like neighbours, and to about 0.03 electron. In our tests an imbalance of under 0.2 electron followed the gradient poorly.", "At Ca, Ag1 and Ag2, a coarser mesh of k-points may change the gradient by up to a quarter, or by 0.04 × 10²¹ V/m² where it is small."]}, "run_times": {"this_property": ["r²SCAN single point with electric field gradients (7 atoms, 2,916 k-points): 14 s on 16 vCPUs (AMD EPYC).", "r²SCAN single point with electric field gradients (7 atoms, 1,323 k-points): 23 s on 4 vCPUs (AMD EPYC).", "r²SCAN single point (7 atoms, 578 k-points): 24 s on 4 vCPUs (AMD EPYC).", "Together these used 6.9 vCPU-minutes."]}}